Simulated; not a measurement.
{"material": "amorphous Er₀.₇Si₀.₃O₁.₆₅ on monolayer WS₂", "family": "amorphous insulators on monolayer channels", "design": {"channel": "WS2", "host": "Er", "guest": "Si", "share": 0.3, "nitrogen": 0}, "what": "one periodic stack of amorphous Er₀.₇Si₀.₃O₁.₆₅ and monolayer WS₂, with two interfaces", "formula": "Er30W12H8O75S24Si13", "method": "A stack is periodic, with one perfect trigonal prismatic sheet of 12 formula units between the two faces of a film of the insulator. The film was melted and quenched alone by the learned potential PET-MAD, with every mass set to 25 u, and four hydrogens on each face, which extra anions balance (two H₂O in an oxide). Restraints kept it within 21 Å, the anions apart, and each hydrogen on an anion near its face. That potential, with D3's dispersion, laid the sheet on the film and set the stack's height. Then r²SCAN+rVV10 relaxed its atoms for up to about eight steps at Γ, and r²SCAN at one other k-point lined up the sheet and the film's middle by the potentials at their atoms. The insulator's edges are medians over 6 cells of the glass alone, which PET-MAD quenched and r²SCAN relaxed. They are from PBE0 with 1/ε∞ of exact exchange, in one snapshot of PET-MAD's zero-point and 300 K vibrations. The sheet is cut from the 2H crystal, as r²SCAN+rVV10 relaxes that. Its edges are the free sheet's in HSE06, each moved as spin–orbit coupling moves r²SCAN's. The code is our DFT code, but for the crystal, the spin–orbit shifts and the glass's ε∞, which are VASP's.", "check_against_measurements": {"summary": "This method failed its check, against 20 barriers for holes by photoemission on MoS₂ and WS₂ of one or more layers. A change of insulator was 1.31 eV off (root mean square), where 0.5 was allowed and predicting no change gives 1.28. The values were 1.0 eV off, and the worst, one each of TiO₂ and ZnO, 2.5 eV. Three changes of channel on silica were 0.95 eV off, against 0.57. Six conduction edges by internal photoemission were from 0.4 eV too low to 1.4 eV too high. These figures are from before hydrogen was tethered to the anions in the melt. The channel's gap, which the barrier for electrons subtracts, is unchecked, as are the density, the permittivity and the bonds.", "properties": {}}, "known_limit": "Where our DFT code holds a lanthanide's 4f shell in the core, it uses pslibrary's PAW files with an added f projector. That projector was set by agreement with VASP, so a repeat in VASP isn't wholly independent.", "caveats": ["The barriers rest on the dipoles of the film's faces, which the potential and the assumed amount of hydrogen set, and the standard errors leave that out. The potential feels no long-range field, and nothing keeps a film unpolarised. So a stack's barriers are for the film's middle, between faces whose own can differ by 2 eV. An insulator that is grown on a sheet may meet it quite differently, and its screening of the sheet's gap isn't included.", "A stack has a gap if r²SCAN gives it over 0.3 eV at its one k-point. The others are averaged in, and the mean is unsound if they are the majority.", "The learned potential treated Er as Y. DFT has Er with its 4f shell in the core, so the edges leave out any 4f levels.", "By our own rule, a cell is partly crystallised if its cations' strongest Bragg peak is over half a perfect crystal's. Glassy ones have 0.15 to 0.4 of it, and some lie between.", "The hybrid's gaps of these glasses can miss those of real films by about 2 eV either way. Silica's is 9.9 eV against a measured 8.9 (Afanas'ev and Stesmans, 2000).", "The quick quench leaves defects in some films, such as molecules of water, or silicon with under four anions."], "this_stack": {"electron_barrier_ev": 3.198, "hole_barrier_ev": 1.193, "r2scan_gap_at_one_k_point_ev": 2.054}, "mean_of_all_stacks": {"electron_barrier_ev": 2.783, "hole_barrier_ev": 1.609, "percent_with_a_gap": 100.0}, "partly_crystallised": false, "strongest_bragg_peak_of_the_cations": 0.198, "closest_pair_across_without_hydrogen": {"atoms": "S–O", "angstrom": 3.11}, "hydrogens_on_no_anion": 0, "quench_ps": 14.4, "structure_from_learned_potential": {"lattice_angstrom": [[10.97, 0.0, 0.0], [-5.485, 9.5, 0.0], [0.0, 0.0, 25.021]], "sites_fractional": [["W", 0.148, 0.6566, 0.068], ["S", 0.8144, 0.3211, 0.0071], ["S", 0.8169, 0.3248, 0.1324], ["W", 0.3132, 0.9873, 0.0691], ["S", 0.9812, 0.6558, 0.0059], ["S", 0.9817, 0.6564, 0.1305], ["W", 0.1489, 0.1566, 0.0698], ["S", 0.8151, 0.8236, 0.0069], ["S", 0.8156, 0.8219, 0.1319], ["W", 0.3167, 0.4897, 0.0694], ["S", 0.9815, 0.1554, 0.0073], ["S", 0.9827, 0.1571, 0.1322], ["W", 0.4818, 0.822, 0.0696], ["S", 0.1488, 0.4887, 0.0067], ["S", 0.1493, 0.4908, 0.1305], ["W", 0.482, 0.3239, 0.0702], ["S", 0.1489, 0.9904, 0.0068], ["S", 0.1485, 0.9892, 0.1319], ["W", 0.6487, 0.6561, 0.0691], ["S", 0.3162, 0.3225, 0.0074], ["S", 0.3154, 0.323, 0.1328], ["W", 0.8162, 0.9892, 0.0702], ["S", 0.4823, 0.6563, 0.0068], ["S", 0.4825, 0.6564, 0.1318], ["W", 0.651, 0.1565, 0.0709], ["S", 0.3164, 0.8231, 0.0062], ["S", 0.3137, 0.8218, 0.1305], ["W", 0.8154, 0.4888, 0.0689], ["S", 0.4836, 0.1566, 0.0099], ["S", 0.4793, 0.1535, 0.1317], ["W", 0.9814, 0.8225, 0.0689], ["S", 0.6476, 0.488, 0.0068], ["S", 0.6503, 0.491, 0.1314], ["W", 0.9811, 0.3221, 0.0694], ["S", 0.6497, 0.9899, 0.0081], ["S", 0.6482, 0.9876, 0.133], ["Er", 0.9078, 0.582, 0.7944], ["Er", 0.9534, 0.1955, 0.7947], ["Si", 0.2977, 0.073, 0.6276], ["O", 0.2303, 0.7052, 0.324], ["Er", 0.0185, 0.979, 0.5239], ["O", 0.3411, 0.9792, 0.6648], ["O", 0.8464, 0.5667, 0.694], ["Si", 0.5538, 0.613, 0.329], ["Er", 0.3216, 0.7636, 0.6455], ["O", 0.0868, 0.8341, 0.799], ["O", 0.9409, 0.7261, 0.5511], ["O", 0.1241, 0.6412, 0.2335], ["O", 0.5925, 0.9611, 0.7166], ["O", 0.3579, 0.4175, 0.5969], ["O", 0.684, 0.21, 0.392], ["O", 0.4546, 0.145, 0.8919], ["O", 0.6792, 0.4265, 0.7681], ["Er", 0.0386, 0.4952, 0.3095], ["Er", 0.0489, 0.1101, 0.6642], ["O", 0.2968, 0.9264, 0.4299], ["Si", 0.2098, 0.4073, 0.5805], ["O", 0.6047, 0.587, 0.7148], ["O", 0.2281, 0.1007, 0.4953], ["O", 0.6825, 0.8288, 0.541], ["O", 0.4159, 0.4961, 0.3004], ["Er", 0.3864, 0.425, 0.6835], ["O", 0.0303, 0.9243, 0.716], ["O", 0.6498, 0.5392, 0.3458], ["O", 0.2844, 0.1783, 0.6711], ["O", 0.5053, 0.6499, 0.3884], ["Si", 0.2588, 0.3031, 0.7917], ["Si", 0.6782, 0.4904, 0.7092], ["O", 0.2689, 0.9162, 0.2587], ["Er", 0.723, 0.335, 0.4675], ["Er", 0.6188, 0.9172, 0.2629], ["O", 0.9556, 0.4017, 0.4885], ["Er", 0.2162, 0.3116, 0.3233], ["O", 0.7749, 0.1988, 0.8204], ["O", 0.795, 0.4642, 0.8657], ["O", 0.8562, 0.844, 0.4608], ["O", 0.2992, 0.5974, 0.4514], ["Er", 0.3658, 0.7958, 0.397], ["O", 0.1294, 0.1148, 0.2746], ["O", 0.9627, 0.0058, 0.8078], ["Er", 0.6194, 0.3141, 0.32], ["O", 0.4872, 0.2292, 0.4587], ["O", 0.5726, 0.3766, 0.6665], ["O", 0.164, 0.2735, 0.7359], ["O", 0.0277, 0.4868, 0.7626], ["O", 0.7924, 0.5585, 0.4324], ["Er", 0.0768, 0.3076, 0.4436], ["O", 0.1628, 0.3265, 0.8349], ["Er", 0.8845, 0.209, 0.5576], ["O", 0.0995, 0.13, 0.3838], ["Er", 0.2713, 0.0026, 0.7486], ["Er", 0.6229, 0.2512, 0.8249], ["Si", 0.8167, 0.6068, 0.3692], ["Si", 0.4765, 0.8981, 0.765], ["O", 0.3867, 0.4674, 0.7788], ["O", 0.9596, 0.0704, 0.586], ["Er", 0.7417, 0.6514, 0.5055], ["O", 0.8739, 0.1103, 0.711], ["O", 0.7002, 0.1598, 0.2927], ["O", 0.2701, 0.5562, 0.6894], ["Si", 0.6791, 0.847, 0.6067], ["O", 0.1743, 0.3239, 0.5244], ["Si", 0.2699, 0.7722, 0.2635], ["O", 0.5149, 0.8855, 0.4681], ["O", 0.4676, 0.0291, 0.7909], ["Er", 0.4238, 0.0183, 0.5054], ["O", 0.4914, 0.7773, 0.7977], ["O", 0.8898, 0.4145, 0.5922], ["O", 0.6028, 0.5592, 0.8737], ["Er", 0.4358, 0.7187, 0.5301], ["Er", 0.6532, 0.3002, 0.6018], ["O", 0.0868, 0.3584, 0.2609], ["Er", 0.0486, 0.5946, 0.5457], ["O", 0.5004, 0.5606, 0.4878], ["O", 0.6459, 0.429, 0.5352], ["Er", 0.2879, 0.1146, 0.4091], ["O", 0.3158, 0.8014, 0.7403], ["Si", 0.7281, 0.0808, 0.6834], ["O", 0.319, 0.1956, 0.7962], ["O", 0.4136, 0.1572, 0.5807], ["O", 0.3918, 0.2006, 0.3298], ["Er", 0.957, 0.764, 0.6409], ["O", 0.3239, 0.8297, 0.5567], ["O", 0.8068, 0.0527, 0.3692], ["Er", 0.3984, 0.3176, 0.518], ["Er", 0.737, 0.9433, 0.4509], ["O", 0.5449, 0.9431, 0.3474], ["O", 0.083, 0.3269, 0.6247], ["Er", 0.943, 0.9702, 0.3267], ["O", 0.8482, 0.4934, 0.3375], ["O", 0.5102, 0.7501, 0.6178], ["O", 0.5421, 0.3021, 0.2387], ["O", 0.8252, 0.7332, 0.785], ["O", 0.9112, 0.1187, 0.4841], ["O", 0.7453, 0.2331, 0.6722], ["O", 0.0999, 0.3988, 0.366], ["O", 0.4082, 0.7817, 0.2385], ["O", 0.8438, 0.9913, 0.2495], ["O", 0.2292, 0.562, 0.5714], ["O", 0.9152, 0.7655, 0.3515], ["Er", 0.9922, 0.4493, 0.672], ["O", 0.6541, 0.763, 0.3023], ["Er", 0.3131, 0.1209, 0.2484], ["O", 0.1353, 0.9754, 0.6074], ["Si", 0.4037, 0.5382, 0.4347], ["O", 0.666, 0.17, 0.5321], ["Er", 0.6006, 0.6502, 0.7995], ["Er", 0.2547, 0.578, 0.771], ["O", 0.7114, 0.0093, 0.6235], ["O", 0.322, 0.3727, 0.4207], ["O", 0.7826, 0.8047, 0.6352], ["O", 0.0913, 0.6618, 0.6368], ["Si", 0.6903, 0.0969, 0.3527], ["Si", 0.9719, 0.8815, 0.7793], ["H", 0.9169, 0.0737, 0.232], ["H", 0.1414, 0.6001, 0.2023], ["H", 0.0875, 0.3392, 0.2235], ["H", 0.5897, 0.3634, 0.209], ["H", 0.7394, 0.5063, 0.8785], ["H", 0.5334, 0.5176, 0.9022], ["H", 0.4555, 0.143, 0.9305], ["H", 0.3565, 0.0936, 0.8795]]}, "structure_after_r2scan": {"lattice_angstrom": [[10.97, 0.0, 0.0], [-5.485, 9.5, 0.0], [0.0, 0.0, 25.021]], "sites_fractional": [["W", 0.1291, 0.6343, 0.0645], ["S", 0.7951, 0.2995, 0.0023], ["S", 0.7968, 0.3014, 0.1283], ["W", 0.2945, 0.9659, 0.0649], ["S", 0.962, 0.6339, 0.0019], ["S", 0.9627, 0.6339, 0.1275], ["W", 0.1294, 0.1342, 0.0651], ["S", 0.7956, 0.8009, 0.0023], ["S", 0.796, 0.8002, 0.1282], ["W", 0.2966, 0.4675, 0.0651], ["S", 0.9624, 0.1335, 0.0024], ["S", 0.9634, 0.1347, 0.128], ["W", 0.4621, 0.8005, 0.0653], ["S", 0.1293, 0.4668, 0.0021], ["S", 0.1294, 0.4676, 0.1271], ["W", 0.4624, 0.3007, 0.0654], ["S", 0.1288, 0.9674, 0.0022], ["S", 0.1288, 0.9671, 0.128], ["W", 0.6293, 0.6346, 0.0651], ["S", 0.2964, 0.3007, 0.0024], ["S", 0.2959, 0.3005, 0.1283], ["W", 0.7965, 0.9671, 0.0656], ["S", 0.4627, 0.6344, 0.0023], ["S", 0.4625, 0.6342, 0.1282], ["W", 0.6302, 0.134, 0.066], ["S", 0.2962, 0.8007, 0.0018], ["S", 0.2948, 0.8002, 0.1273], ["W", 0.7962, 0.4671, 0.0649], ["S", 0.4634, 0.1337, 0.0037], ["S", 0.4605, 0.1321, 0.128], ["W", 0.962, 0.8004, 0.065], ["S", 0.6289, 0.4671, 0.0025], ["S", 0.6301, 0.4682, 0.1275], ["W", 0.9621, 0.3002, 0.0649], ["S", 0.6299, 0.9676, 0.0031], ["S", 0.6294, 0.9664, 0.1287], ["Er", 0.9128, 0.5891, 0.7893], ["Er", 0.9582, 0.196, 0.7928], ["Si", 0.3039, 0.0793, 0.6279], ["O", 0.2438, 0.7183, 0.3273], ["Er", 0.0249, 0.9861, 0.5266], ["O", 0.3421, 0.9827, 0.6657], ["O", 0.8524, 0.5776, 0.6925], ["Si", 0.5525, 0.6067, 0.332], ["Er", 0.3258, 0.7707, 0.6449], ["O", 0.0906, 0.838, 0.7941], ["O", 0.9477, 0.7299, 0.5519], ["O", 0.139, 0.6405, 0.2358], ["O", 0.6007, 0.9687, 0.7158], ["O", 0.3621, 0.4259, 0.5991], ["O", 0.6907, 0.2163, 0.3971], ["O", 0.4589, 0.205, 0.8837], ["O", 0.689, 0.4248, 0.7642], ["Er", 0.0507, 0.5105, 0.3162], ["Er", 0.0594, 0.1209, 0.6641], ["O", 0.3096, 0.9406, 0.4342], ["Si", 0.2161, 0.4191, 0.5817], ["O", 0.6037, 0.5857, 0.7159], ["O", 0.2295, 0.118, 0.4979], ["O", 0.6833, 0.8317, 0.541], ["O", 0.4144, 0.4857, 0.3045], ["Er", 0.3895, 0.4286, 0.6841], ["O", 0.0334, 0.9314, 0.7126], ["O", 0.6528, 0.5367, 0.3479], ["O", 0.2907, 0.186, 0.671], ["O", 0.5104, 0.6503, 0.3909], ["Si", 0.2603, 0.3116, 0.7909], ["Si", 0.6832, 0.4952, 0.7072], ["O", 0.2535, 0.9131, 0.259], ["Er", 0.7286, 0.3439, 0.4712], ["Er", 0.6269, 0.9204, 0.2714], ["O", 0.9584, 0.4027, 0.4917], ["Er", 0.2131, 0.3191, 0.3298], ["O", 0.7811, 0.1958, 0.82], ["O", 0.8065, 0.4714, 0.861], ["O", 0.8638, 0.8503, 0.4647], ["O", 0.311, 0.6126, 0.4545], ["Er", 0.3739, 0.8067, 0.4021], ["O", 0.1362, 0.1252, 0.2814], ["O", 0.9673, 0.0094, 0.8054], ["Er", 0.6298, 0.3159, 0.324], ["O", 0.493, 0.2377, 0.4634], ["O", 0.5778, 0.3841, 0.6638], ["O", 0.1701, 0.2845, 0.7341], ["O", 0.0355, 0.499, 0.7595], ["O", 0.7939, 0.5639, 0.4361], ["Er", 0.0807, 0.3085, 0.448], ["O", 0.1593, 0.323, 0.8347], ["Er", 0.8906, 0.2159, 0.5597], ["O", 0.1051, 0.1388, 0.3886], ["Er", 0.2763, 0.0081, 0.7485], ["Er", 0.6407, 0.2597, 0.822], ["Si", 0.8189, 0.6108, 0.3728], ["Si", 0.4841, 0.9069, 0.7639], ["O", 0.3871, 0.4777, 0.7797], ["O", 0.9675, 0.0791, 0.5876], ["Er", 0.7476, 0.6585, 0.509], ["O", 0.8827, 0.1152, 0.7098], ["O", 0.7067, 0.1636, 0.2983], ["O", 0.2715, 0.5618, 0.6878], ["Si", 0.6813, 0.8465, 0.607], ["O", 0.1833, 0.3377, 0.5253], ["Si", 0.2767, 0.7817, 0.2658], ["O", 0.5244, 0.8955, 0.4705], ["O", 0.4743, 0.0388, 0.7895], ["Er", 0.4425, 0.0297, 0.508], ["O", 0.4989, 0.7867, 0.7971], ["O", 0.8942, 0.4209, 0.5934], ["O", 0.6147, 0.5706, 0.8699], ["Er", 0.4408, 0.7277, 0.5317], ["Er", 0.6615, 0.3072, 0.6024], ["O", 0.0913, 0.3703, 0.2678], ["Er", 0.0463, 0.5936, 0.5475], ["O", 0.5047, 0.564, 0.4914], ["O", 0.6556, 0.4365, 0.5372], ["Er", 0.2967, 0.1256, 0.4158], ["O", 0.3234, 0.8092, 0.7393], ["Si", 0.7367, 0.0857, 0.6822], ["O", 0.3188, 0.2017, 0.7943], ["O", 0.4219, 0.1645, 0.5814], ["O", 0.406, 0.1958, 0.3372], ["Er", 0.9669, 0.7729, 0.64], ["O", 0.3453, 0.8481, 0.5601], ["O", 0.8102, 0.0522, 0.3739], ["Er", 0.4054, 0.3253, 0.5221], ["Er", 0.7446, 0.9474, 0.456], ["O", 0.5503, 0.9474, 0.3523], ["O", 0.0864, 0.3354, 0.6246], ["Er", 0.9527, 0.9796, 0.3338], ["O", 0.8572, 0.5006, 0.3415], ["O", 0.5126, 0.7522, 0.6188], ["O", 0.5433, 0.2912, 0.2433], ["O", 0.8271, 0.7371, 0.7821], ["O", 0.9161, 0.123, 0.4876], ["O", 0.7542, 0.2377, 0.6699], ["O", 0.1038, 0.4097, 0.3723], ["O", 0.4217, 0.8081, 0.2404], ["O", 0.8496, 0.994, 0.2568], ["O", 0.2344, 0.5739, 0.5722], ["O", 0.9136, 0.7712, 0.3556], ["Er", 0.004, 0.4594, 0.6713], ["O", 0.6456, 0.7538, 0.3026], ["Er", 0.319, 0.1243, 0.2608], ["O", 0.1417, 0.9831, 0.6066], ["Si", 0.4085, 0.5442, 0.4384], ["O", 0.6745, 0.1785, 0.5339], ["Er", 0.6038, 0.6597, 0.7969], ["Er", 0.2601, 0.5892, 0.7681], ["O", 0.7188, 0.0107, 0.623], ["O", 0.3225, 0.3792, 0.4231], ["O", 0.7843, 0.7983, 0.6321], ["O", 0.0969, 0.6685, 0.636], ["Si", 0.6962, 0.1015, 0.3585], ["Si", 0.9744, 0.8852, 0.7757], ["H", 0.928, 0.0696, 0.2385], ["H", 0.1656, 0.5827, 0.2155], ["H", 0.0674, 0.3219, 0.2342], ["H", 0.5893, 0.3481, 0.2127], ["H", 0.7504, 0.5128, 0.8742], ["H", 0.5408, 0.5136, 0.8946], ["H", 0.4248, 0.1348, 0.9116], ["H", 0.3796, 0.1844, 0.8598]]}, "definitions": "The barrier for holes is the channel's valence edge less the insulator's, and that for electrons is the insulator's conduction edge less the channel's. By our own rule, the glass's valence edge passes over one filled level for every 20 anions, which in oxides usually puts it 0.2 to 0.7 eV under the highest, and with nitrogen can put it further. Its conduction edge passes over up to as many empty levels that are spread over fewer than ten atoms.", "run_times": ["r²SCAN and HSE06 on the channel in our DFT code, 2 runs (3 to 12 atoms): 22 to 28 s each on 16 vCPUs (AMD EPYC, Intel Xeon).", "melt, quench and vibrations of the glass with PET-MAD, 6 runs (106 atoms): 1,964 to 2,140 s each on 4 vCPUs (AMD EPYC).", "r²SCAN relaxation of the glass in our DFT code, 6 runs (106 atoms): 131 to 493 s each on 16 vCPUs (AMD EPYC, Intel Xeon).", "levels of the glass in our DFT code, once with HSE06 and twice with dielectric-dependent PBE0, 6 runs (106 atoms): 230 to 406 s each on 16 vCPUs (AMD EPYC, Intel Xeon).", "melt and quench of the film with PET-MAD, 16 runs (126 atoms): 1,386 to 2,159 s each on 4 vCPUs (AMD EPYC).", "relaxation of the sheet on the film with PET-MAD and D3, 16 runs (162 atoms): 389 to 537 s each on 4 vCPUs (AMD EPYC).", "r²SCAN+rVV10 relaxation of the stack in our DFT code, 16 runs (162 atoms): 60 to 355 s each on 16 vCPUs (AMD EPYC, Intel Xeon)."]}